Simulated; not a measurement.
{"formula": "Er2CrS4", "space_group": "Pca2_1", "property": "magnetic ground state among collinear orders", "method": {"name": "r²SCAN", "program": "our DFT code", "known_error": "On insulators without a U in our tests, it told rightly whether a magnet has a net moment or is an antiferromagnet in 124 of 135, missed measured ordered moments by 0.4 μB on average, and gave an order to 9 of 22 that really have none. Its competing phases and elements may have used any of our builds. Put on one zero, their energies agreed within 0.13 meV per atom in nine of ten, but about one magnetic run in fifty ended in another state."}, "notes": ["The moments are spins alone, and a site's is that within a sphere whose radius is about 0.4 of its atom's shortest bond.", "A label such as Cr1 counts that element's sites, in the structure's order.", "Er is calculated as trivalent, with its 4f electrons held in the core, so their moment and levels are left out. Its PAW file is pslibrary's, regenerated with an added f projector that was set by agreement with VASP.", "r²SCAN puts the magnetic metals Cr, Fe and Co too low in energy beside many of their compounds, so this crystal's energy above the hull may be too high."], "caution": "Some of these results are doubtful; see the notes after them.", "structure": {"cell": {"a": 12.497, "b": 7.452, "c": 12.477}, "sites": [["Er", "4a", 0.1076, 0.1132, 0], ["Er", "4a", 0.1286, 0.6146, 0.3608], ["Er", "4a", 0.1343, 0.8649, 0.6963], ["Er", "4a", 0.135, 0.3649, 0.693], ["Cr", "4a", 0.11, 0.6149, 0.9932], ["Cr", "4a", 0.1272, 0.1166, 0.3637], ["S", "4a", 0.0087, 0.1166, 0.8081], ["S", "4a", 0.0287, 0.6151, 0.5551], ["S", "4a", 0.0266, 0.6173, 0.8171], ["S", "4a", 0.0513, 0.1168, 0.5476], ["S", "4a", 0.2095, 0.1138, 0.1873], ["S", "4a", 0.2116, 0.6157, 0.1638], ["S", "4a", 0.2253, 0.8543, 0.9146], ["S", "4a", 0.2386, 0.3508, 0.9081]], "relaxed_in": "r²SCAN", "starting_structure": "a measured one from the Crystallography Open Database"}, "values": {"magnetic_order_without_4f_moments": "antiferromagnetic", "kind_of_order_is_decided_in_this_method": true, "net_moment_without_4f_moments_μB_per_formula_unit": 0.0, "site_moments_without_4f_moments_μB": {"Cr1": [3.42, -3.42], "Cr2": [3.39, -3.39], "S3": [0.05, -0.05], "S4": [0.04, -0.04]}, "list_of_orders": [{"order": "the ground state's order (spins opposed in all of the Cr1–Cr2 pairs at 3.92 Å, none at 5.21 Å, none at 5.23 Å and all at 5.93 Å)", "energy_meV_per_magnetic_atom": -3.6}, {"order": "spins opposed in all of the Cr1–Cr2 pairs at 3.92 Å, none at 5.21 Å, none at 5.23 Å and none at 5.93 Å", "energy_meV_per_magnetic_atom": -2.1}, {"order": "spins opposed in half of the Cr1–Cr2 pairs at 3.92 Å, none at 5.21 Å, none at 5.23 Å and half at 5.93 Å", "energy_meV_per_magnetic_atom": -1.2}, {"order": "parallel spins", "energy_meV_per_magnetic_atom": 0}, {"order": "spins opposed in all of the Cr1–Cr2 pairs at 3.92 Å, all at 5.21 Å, all at 5.23 Å and all at 5.93 Å", "energy_meV_per_magnetic_atom": 74}]}, "ground_state": {"method": "r²SCAN", "program": "our DFT code", "energy_above_hull_meV_per_atom": 24}, "notes_on_the_results": {"notes": ["By their coarse meshes of k-points, the list's energies can be several meV off.", "Spins are opposed in all of the Cr1–Cr2 pairs at 3.92 Å and in none at 5.21 Å. The spins form alternating (112) layers, 1.0 to 1.2 Å apart. The pairs that S bridges at over 140° are Cr–S–Cr at 5.21 Å (169°) and 5.23 Å (169°), all parallel.", "This is the lowest state found from 51 collinear starts. The list's distances and energies, per Cr, are from rougher runs with fewer k-points, on the structure relaxed from parallel spins. With the full k-points, and relaxed only where that promised a gain, this state lies 3.7 meV per Cr below parallel spins. Relaxing this order promised next to no gain, so its structure is the one to which the parallel start relaxed. The list leaves out further states, from +0.6 up.", "Calculated moments can open a gap as narrow as this crystal's in one that is really a metal, as r²SCAN's do in TaSe₂, though a real gap may also be wider."]}}